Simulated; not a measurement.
{"formula": "CaTi2Rh2", "space_group": "I4/mmm", "property": "optical response and colour of a metal", "method": {"name": "r²SCAN", "program": "dft", "known_error": "In our tests on 21 metals, its reflectance near 633 nm missed the measured one by 4 percentage points in the median, but by 19 to 28 in copper, TiN and AuAl₂, and in an earlier test by 38 in VN."}, "notes": ["The spectrum is that of independent particles, without local fields or spin–orbit coupling. The free electrons' damping isn't calculated, but taken as 0.1 eV. The transitions between bands are smeared by 0.1 eV, and their lifetimes, which would smooth peaks and dips, are left out.", "A reflectance is a flat surface's at normal incidence, and the colour is that of its mirror reflection in daylight. They and ε are means over polarisations. The film is free-standing and has that mean ε, and the sunlight is AM1.5G. The sphere is far smaller than the wavelength, and a value for a range is a mean over photon energy. The dip is the lowest clear local minimum from 390 to 750 nm, and its place is only rough.", "The lowest plasmon is taken as the first energy at which ε₁ rises through zero with an ε₂ under 2, or under 5 if that zero is sharp. The strongest peak of energy loss can lie far higher. Over 8 eV ε₁ often grazes zero, so the plasmon can be many eV wide, and another zero could have counted. Its energy hasn't been tested against measurement."], "values": {"unscreened_plasma_energy_of_free_electrons_eV": 3.02, "polarisation_of_plasmon_and_onset": "none, as they are those of the mean ε", "lowest_plasmon_eV": 11.47, "interband_onset_eV": null, "reflectance_percent": {"450 nm": 43, "550 nm": 42, "633 nm": 48, "650 nm": 48}, "permittivity_at_633_nm": {"ε1": 2.2, "ε2": 16}, "dip_in_reflectance": {"wavelength_nm": 520, "reflectance_percent": 41}, "interband_ε2": {"0.5 eV": 44, "0.75 eV": 33, "1 eV": 24, "1.25 eV": 21, "1.5 eV": 21, "2 eV": 15, "3 eV": 14, "5 eV": 11}, "colour_CIELAB": {"L*": 72, "a*": 5, "b*": 0, "C*": 5}, "sunlight_absorbed_by_an_opaque_piece_percent": 49, "daylight_through_a_10_nm_film_percent": 32, "width_of_hyperbolic_range_eV": 0.0, "absorption_of_a_small_sphere_in_water_um2_per_um3": {"400 to 700 nm": 13, "700 to 1350 nm": 6.2}, "mean_interband_ε2_from_800_to_2500_nm": 27}, "structure": {"cell": {"a": 4.205, "c": 10.91}, "sites": [["Ca", "2a", 0, 0, 0], ["Ti", "4d", 0, 0.5, 0.25], ["Rh", "4e", 0, 0, 0.3778]], "relaxed_in": "r²SCAN", "starting_structure": "a calculated one from the Alexandria database"}, "ground_state": {"method": "r²SCAN", "program": "dft", "energy_above_hull_meV_per_atom": 45, "magnetic_order": "none"}, "notes_on_the_results": {"notes": ["The free electrons' plasma energy is 3.02 eV (3.0 across c and 3.1 along c). The mean ε₁ first rises through zero at 0.98 eV, but with an ε₂ of 25 that is too damped to count as a plasmon. The lowest zero that is sharp, or has little loss, is the plasmon at 11.47 eV.", "Up to 8 eV, the mean ε₂ of the transitions between bands has a local peak of 18 at 3.6 eV. It is already over 1 at 0.3 eV, the lowest energy that is looked at, so no onset is given. A clear window, in which it stays under 1 just above the plasmon, is looked for only where the plasmon lies under 5 eV.", "At 633 nm, by axis, ε is 5.8 + 14i across c and −5.0 + 21i along c. Depending on the polarisation, it reflects 43% across c and 59% along c, a contrast of 17 points by the unrounded values.", "The absorption of a small sphere of it in water has no strong, clear peak between 0.5 and 5 eV, but rises to 47 μm² per μm³ by 5 eV. The sphere's plasmon needs ε₁ near −3.5 and a small ε₂.", "From 3.62 eV to 4.01 eV, ε₁ is negative for one polarisation and positive for another, and that is the widest of several such stretches. But to count as hyperbolic it has to be larger in size than ε₂ in both, and no such range is 0.05 eV wide. Within that stretch it comes nearest at 3.71 eV, where ε is 1.8 + 18i across c and −1.6 + 16i along c."]}, "run_times": {"this_property": ["r²SCAN single point with independent-particle optics (5 atoms, 600 k-points, 89 bands, k·p interpolation between the k-points): 32 s on 4 vCPUs (AMD EPYC)."]}}